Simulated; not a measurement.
{"formula": "La2Fe3B5", "space_group": "C2", "property": "relaxed structure and formation energy", "method": {"name": "r²SCAN", "program": "dft", "known_error": "On magnetic metals in our tests, it missed measured formation enthalpies by 0.08 eV per atom and volumes by 2% on average. Its competing phases and elements may have used any of our builds. Put on one zero, their energies agreed within 0.13 meV per atom in nine of ten, but about one magnetic run in fifty ended in another state."}, "notes": ["A learned potential took the relaxation's first steps, and DFT finished it. No distortion of lower symmetry was looked for, except any that an order of spins or orbitals brings, so the crystal may be unstable against one.", "The hull is built from a list of measured and predicted phases of these elements, in the same method. Most of those were relaxed by a learned potential and then loosely by DFT, which in a few left the potential's cell as it was.", "In our tests the cohesive energies of 22 transition metals missed by 0.4 eV per atom on average, and a compound carries its elements' errors in proportion.", "The states at the Fermi level are averaged over about 0.1 eV.", "A label such as Fe1 counts that element's sites, in the structure's order.", "Our list of phases has no other structure of this formula, so none was compared.", "r²SCAN puts the magnetic metals Cr, Fe and Co too low in energy beside many of their compounds, so one that has been made can seem unstable, most of all where that element is among its competing phases. In our tests, the formation energies of CoSb, Co₂P, Zr₂Co, HfCo₂, FeGe, FeSi and Cr₃Si lay about 0.1 to 0.2 eV per atom above measured ones, but those of Pt's alloys with Cr or Fe (CrPt₃, FePt, FePt₃ and Fe₃Pt) lay about as far below.", "r²SCAN can give a metal moments that are too large, or that the real one lacks, and can choose the wrong order."], "values": {"formation_energy_eV_per_atom": -0.278, "energy_above_hull_meV_per_atom": 112, "cohesive_energy_eV_per_atom": 5.56, "band_gap_eV": 0.0, "states_at_fermi_level_per_eV_per_atom": 0.39, "unenhanced_sommerfeld_coefficient_mJ_per_K2_per_mol_of_atoms": 0.92, "density_g_per_cm3": 6.36, "volume_Å3_per_atom": 13.04, "magnetic_order": "antiferromagnetic", "kind_of_order_is_decided_in_this_method": true, "net_moment_μB_per_formula_unit": 0.0, "dimensions_of_bonding": 3, "is_polar": true, "nearest_neighbours_Å": {"B–B": 1.65, "Fe–B": 1.9, "La–B": 2.62}, "neighbours": {"La": "9 B at 2.62 to 3.24 Å, 7 Fe at 3.02 to 3.38 Å and 5 La (1 at 3.60, 2 at 3.61 and 2 at 3.88 Å) [1 more B at 3.87 Å]", "Fe1": "6 B (2 at 2.07, 2 at 2.14 and 2 at 2.20 Å), 2 Fe at 2.88 Å and 4 La (2 at 3.07 and 2 at 3.35 Å)", "Fe2": "5 B at 1.90 to 2.11 Å, 3 Fe (2 at 2.77 and 1 at 2.88 Å) and 5 La at 3.02 to 3.38 Å", "B1": "2 Fe at 1.90 Å (179° apart) and 4 La (2 at 2.62 and 2 at 2.67 Å)", "B2": "2 B at 1.65 and 1.72 Å (130° apart), 3 Fe (1 at 2.04, 1 at 2.07 and 1 at 2.14 Å) and 3 La (1 at 2.87, 1 at 2.95 and 1 at 3.24 Å)", "B3": "1 B at 1.72 Å, 4 Fe at 2.04 to 2.20 Å and 3 La (1 at 2.99, 1 at 3.09 and 1 at 3.11 Å)"}, "lowest_mixture_of_other_formulas": [{"formula": "LaB4", "space_group": "P4/mbm", "share_of_atoms": 0.625, "formation_energy_eV_per_atom": -0.623, "structure_is_from": "the Materials Project"}, {"formula": "Fe", "share_of_atoms": 0.3}, {"formula": "La", "share_of_atoms": 0.075}], "energy_above_that_mixture_meV_per_atom": 112}, "structure": {"cell": {"a": 10.584, "b": 3.877, "c": 7.754, "beta": 124.93}, "sites": [["La", "4c", 0.1734, 0, 0.7632], ["Fe", "2a", 0, 0.8012, 0], ["Fe", "4c", 0.1359, 0.5126, 0.4135], ["B", "2b", 0, 0.5089, 0.5], ["B", "4c", 0.0274, 0.2918, 0.1234], ["B", "4c", 0.1402, 0.0034, 0.3226]], "relaxed_in": "r²SCAN", "before_relaxation": {"source": "a guess, made by putting other elements into a structure that a learned potential had relaxed, and scaling its cell", "space_group": "C2", "cell": {"a": 10.374, "b": 3.857, "c": 7.773, "beta": 126.06}, "sites": [["La", "4c", 0.171, 0, 0.7674], ["Fe", "2a", 0, 0.8051, 0], ["Fe", "4c", 0.1321, 0.5201, 0.4081], ["B", "2b", 0, 0.5115, 0.5], ["B", "4c", 0.0218, 0.2941, 0.1186], ["B", "4c", 0.1402, 0.0103, 0.3139]]}}, "notes_on_the_results": {"notes": ["The formation energy is relative to double hcp La, ferromagnetic bcc Fe and α-rhombohedral B."]}, "run_times": {"relaxation_and_ground_state": ["The learned potential PET-OMat, first guess at the structure, which DFT may not use (10 atoms): 10 s on 4 vCPUs (AMD EPYC).", "r²SCAN single point, 2 runs (10 atoms): 16 s (240 k-points, light settings) and 20 s (72 k-points, spin-polarised) on 4 vCPUs (AMD EPYC).", "r²SCAN single point, 30 runs (spin-polarised): from 10 s (10 atoms, 240 k-points, light settings) to 86 s (20 atoms, 384 k-points) on 16 vCPUs (AMD EPYC), summing to 14 min.", "r²SCAN relaxation, 6 runs (spin-polarised): from 39 s (10 atoms, 300 k-points, 7 steps) to 1.9 min (20 atoms, 180 k-points, 6 steps) on 16 vCPUs (AMD EPYC), summing to 7.2 min.", "r²SCAN single point (10 atoms, 72 k-points, spin-polarised): 5.1 min on 4 vCPUs (AMD EPYC).", "r²SCAN single point with band energies (20 atoms, 384 k-points, bands at 434 k-points, spin-polarised): 2.6 min on 16 vCPUs (AMD EPYC).", "Together these used 6.6 vCPU-hours."]}}